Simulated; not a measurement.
{"formula": "K3Sr2TaO6", "space_group": "C2/m", "property": "refractive index and optical absorption", "method": {"name": "r²SCAN by independent particles, moved to HSE06's gap, without excitons, local fields, phonons or spin–orbit coupling", "program": "dft", "known_error": "In our tests on 54 crystals with direct gaps over 1.2 eV, it missed the refractive index measured below the gap by 3% on average, while Abbe numbers were about a quarter too high, and absorption near the edge was often only half the measured."}, "notes": ["The onsets share the error of HSE06's gap. In our tests on 35 oxides of early transition metals to which it gave over 4 eV, HSE06's gap was always wider than the measured one, mostly an edge of absorption, by 1.0 eV on average.", "The remaining notes are on the crystal's structure and ground state.", "In a wide-gap oxide of Ti, V, Nb, Ta, Mo or W, the gap in r²SCAN is typically 0 to 15% below the measured edge of absorption, by our tests."], "structure": {"cell": {"a": 6.094, "b": 10.555, "c": 6.437, "beta": 108.54}, "sites": [["K", "2a", 0, 0, 0], ["K", "4g", 0, 0.3364, 0], ["Sr", "4h", 0, 0.1668, 0.5], ["Ta", "2d", 0, 0.5, 0.5], ["O", "4i", 0.2868, 0, 0.6863], ["O", "8j", 0.2004, 0.3623, 0.6882]], "relaxed_in": "r²SCAN", "starting_structure": "a calculated one from the Alexandria database"}, "values": {"refractive_index_at_long_wavelengths": 1.81, "electronic_permittivity": 3.28, "refractive_index_at_589_nm": 1.84, "refractive_index_at_589_nm_by_polarisation": {"nearly perpendicular to the ab plane": 1.82, "at 3° from a": 1.85, "along b": 1.85}, "birefringence_at_long_wavelengths": 0.034, "birefringence_at_589_nm": 0.036, "abbe_number": 36, "onset_of_direct_absorption_at_1_per_μm_eV": 5.4, "onset_above_band_gap_eV": 0.23, "onset_of_direct_absorption_at_10_per_μm_eV": 5.69, "direct_absorption_at_589_nm_per_μm": 0, "efficiency_of_an_ideal_solar_cell_0.5_μm_thick_by_direct_absorption_percent": 0.0}, "ground_state": {"method": "r²SCAN", "program": "dft", "energy_above_hull_meV_per_atom": 0, "magnetic_order": "none"}, "notes_on_the_results": {"notes": ["Every transition is moved up by 0.98 eV, which makes the least direct gap 5.19 eV, as in HSE06. That is also its band gap, to within 0.02 eV.", "The transition across r²SCAN's least direct gap, at Γ, is forbidden or nearly so: its Kane energy 2|p|²/m is under 0.01 eV. The first transition at that point whose mean Kane energy is 1 eV or more lies 0.20 eV higher.", "The polarisations' onsets lie close together: their spread, from where one reaches 1 per μm to where all do, is 0.03 eV.", "Up to 12 eV, the mean ε₂, smoothed by 0.1 eV, has peaks of 5.2 at 6.6 eV, 3.4 at 9.9 eV and 3.3 at 10.8 eV."]}, "run_times": {"this_property": ["HSE06 single point with band energies (12 atoms, 3×3×3 k-mesh, bands at 8 k-points): 21 s on 16 vCPUs (Intel Xeon).", "r²SCAN single point with independent-particle optics (12 atoms, 100 k-points, 104 bands, k·p interpolation between the k-points): 85 s on 4 vCPUs (Intel Xeon).", "r²SCAN single point with independent-particle optics (12 atoms, 100 k-points, 1 k-point for the optics, 38 empty bands): 37 s on 4 vCPUs (Intel Xeon).", "Together these used 14 vCPU-minutes."]}}